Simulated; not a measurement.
{"property": "hyperfine couplings of a paramagnetic defect, as ESR and ENDOR would see them", "host": "α-Al₂O₃", "formula": "Al2O3", "defect": "Cl on a site of O next to a vacancy of Al", "symbol": "Cl_O–v_Al", "charge": 1, "spin_S": "1/2", "method": "Every coupling is calculated by DFT, and not measured, in the plane-wave PAW program VASP 6.6.1 (a patched build), with the tensors as in Szász, Hornos, Marsman and Gali (Phys. Rev. B 88, 075202). Each is under its method's name: the screened hybrid HSE06; DD-PBE0, an unscreened hybrid with a share of 1/ε∞ = 0.322 of exact exchange (with ε∞ from r²SCAN in our DFT code); the meta-GGA r²SCAN; or the GGA PBEsol. With less exact exchange a trapped carrier tends to spread further. The cell has 190 sites, on r²SCAN's lattice from our DFT code, with the Γ point alone, a cutoff of 400 eV and the PAW files Al_GW, Cl_GW and O. The starting structure and the spin came from an earlier search over sites, shapes and spins, in r²SCAN and HSE06 in our DFT code. HSE06 relaxed it at that spin, aiming at forces under 0.05 eV/Å. Each method was then made self-consistent at that one structure and spin, from HSE06's orbitals. The contact term includes VASP's perturbative term for the core's polarisation at O, which VASP finds with a GGA's potential in every method. It leaves out the frozen core's polarisation at Al and Cl. The calculation is scalar-relativistic, with no spin–orbit coupling, and so has no g shift and no orbital term. It has no vibrations either. Nuclear spins, moments and abundances are from EasySpin's table, after Stone (IAEA INDC(NDS)-0658 and 0650).", "lab_check": "For nuclei other than transition-metal guests' own, the method passed its check against 73 measured couplings of 45 centres: HSE06's median error in a coupling's size was 7%, with 65 within 30%. DD-PBE0's was 7%, r²SCAN's 10% and PBEsol's 19%. HSE06's median error in 16 measured quadrupole couplings' sizes was 8%, and 58 of 71 centres had the point group of their source's model. Signs weren't checked, and many of the measured values were read from abstracts or from others' tables. Another 8 measured centres have no finished calculation.", "known_error": "In tests in HSE06 on a few centres, the largest coupling of the atom with the most spin changed by up to 7% in a cell twice as large (5 centres, in SiC, AlN, Si₃N₄ and HfO₂), by up to 3% with a higher cutoff and finer grids (9 centres), and by under 1% when relaxed further (10). In the first two of those tests, weaker couplings changed by up to 11% and 6%. All of those were at the Γ point. For five more centres in smaller cells of InGaZnO₄, In₂O₃ and ZnO, three of them at a mean-value point, the higher cutoff and finer grids changed none by over 4%. In narrower gaps the spin reaches further, and the errors are larger: for Se⁺ in Si, in PBEsol, 512 sites on a mesh changed the nearest Si's coupling by about 20%, and a weaker one by over a factor of two. Each PAW file was tested on a few small radicals or free ions, against all-electron X2C in PySCF in the same functional, with the coupling's operator by our own code. Each isotope below has VASP's error in a for the worst test with s-like spin, and for the worst with pure p or d spin, whose a comes from polarisation alone, where there was such a test. Those errors are percentages of the all-electron HSE06 value, and a positive one lies on the side away from zero. With p or d spin, much of r²SCAN's and PBEsol's difference from HSE06 in a is this error in the core's treatment, so b and the atoms' spins compare the functionals more fairly. The field gradients weren't tested in that way. Quadrupole couplings of B, Zn, Ga, Ge and In may be somewhat off. Searching 61 defects again, with three times the random moves, found a lower state at 7 of their 183 stable charges (4%).", "definitions": "Couplings are for H = S·A·I, with the state's whole spin S, and include the sign of the isotope's magnetic moment. The isotropic part a is the contact term. The axial part b is half of the dipolar principal value of largest size, so an axial tensor has a + 2b along its axis and a − b across it. At g = 2, 28.0 MHz splits a line by 1 mT. Vzz is the electric field gradient's principal value of largest size, and η is |Vxx − Vyy|/|Vzz|. In the methods other than HSE06, b and Vzz are from the principal values whose axes lie nearest to HSE06's. An atom's spin is the net spin, in electrons, of all the space that is nearer to it than to any other atom, so a vacancy's is shared among its neighbours. The parts by angular momentum are those within its PAW sphere, which misses much of a diffuse orbital and can take in some of a neighbour's. Places are in Å from the defect's middle. They and the axes are in the Cartesian frame of the primitive cell below. A small v is a vacancy.", "notes": ["Another state, with S = 3/2, was relaxed too, and in HSE06 lies 0.01 eV above this one, which is too close to tell which is the ground state.", "The quadrupole coupling of Al may be somewhat too small, through its PAW file."], "structure_in_HSE06": {"in_words": "One Cl lies 0.93 Å from a 6-fold site of Al, with 1 O at 1.67 Å and 2 Al at 2.55 to 2.57 Å. A 4-fold site of O is empty, 1.09 Å from the Cl.", "atoms_as_element_x_y_z_spin": ["Cl -0.41 -0.21 0.28 0.18", "O -0.38 -1.17 1.65 0.00", "Al 1.19 -1.48 -1.24 0.00", "Al 1.21 1.58 -1.69 0.00", "Al 1.12 1.61 1.23 0.01", "O -2.05 -1.64 -0.33 0.67", "O 2.50 1.44 -0.28 0.00", "O 0.41 2.65 -0.24 0.00", "O -0.41 1.48 2.12 0.02", "O 1.82 -0.03 -2.37 0.00"]}, "spin_on_all_atoms_by_element": {"HSE06": {"Al": 0.0, "Cl": 0.18, "O": 0.82}, "DD-PBE0": {"Al": 0.0, "Cl": 0.17, "O": 0.84}, "r²SCAN": {"Al": 0.0, "Cl": 0.18, "O": 0.82}, "PBEsol": {"Al": 0.01, "Cl": 0.19, "O": 0.8}}, "isotopes": {"³⁵Cl": {"I": "3/2", "γ/2π_MHz/T": 4.177, "Q_barn": -0.0817, "natural_abundance_percent": 75.78, "tests_on_radicals": {"with s-like spin": {"all_electron_a_in_HSE06_MHz": 75.1, "VASP's_error_percent": {"HSE06": 2, "r²SCAN": -10, "PBEsol": 9}}, "with pure p spin": {"all_electron_a_in_HSE06_MHz": -17.0, "VASP's_error_percent": {"HSE06": -28, "r²SCAN": 82, "PBEsol": -97}}, "VASP's_error_in_b_in_HSE06_percent": 0}}, "¹⁷O": {"I": "5/2", "γ/2π_MHz/T": -5.774, "Q_barn": -0.0256, "natural_abundance_percent": 0.038, "tests_on_radicals": {"with s-like spin": {"all_electron_a_in_HSE06_MHz": -275, "VASP's_error_percent": {"HSE06": 3, "r²SCAN": 15, "PBEsol": 6}}, "with pure p spin": {"all_electron_a_in_HSE06_MHz": -58.8, "VASP's_error_percent": {"HSE06": 5, "r²SCAN": 69, "PBEsol": 19}}, "VASP's_error_in_b_in_HSE06_percent": 2}}, "²⁷Al": {"I": "5/2", "γ/2π_MHz/T": 11.103, "Q_barn": 0.1466, "natural_abundance_percent": 100.0, "tests_on_radicals": {"with s-like spin": {"all_electron_a_in_HSE06_MHz": 640, "VASP's_error_percent": {"HSE06": -1, "r²SCAN": -5, "PBEsol": 0}}, "with pure p spin": {"all_electron_a_in_HSE06_MHz": -118, "VASP's_error_percent": {"HSE06": 4, "r²SCAN": 11, "PBEsol": -4}}, "VASP's_error_in_b_in_HSE06_percent": 0}}}, "about_the_shells": "No symmetry was imposed on the runs. The approximate point group has those of the crystal's operations that keep the nearby atoms within 0.07 Å (0.2 Å in a flexible network, if its bonds match), and the main spins and their couplings within 15%, in HSE06 or on a mesh if one was run. Spins and tensors are averaged over it, since the supercell and its k-point often have less symmetry than the defect. Where they split like nuclei by more than that, the group found is too low. A shell is the nuclei of one element that lie about as far from the defect's middle and whose principal values match within about 5% of the largest, by symmetry or by chance. Its values are their mean, and its place, neighbours and axis are those of one of them. Only the defect's own atoms, those with the most spin and the most strongly coupled are given, and none that lies nearly as close to the defect's image in the next cell. The values are for one frozen structure, whose spin can be gathered on fewer atoms than ESR finds. A real centre that hops or tunnels between like distortions shows their average, and one on another of the host's sites may differ.", "approximate_point_group": "C1", "shells": [{"nucleus": "³⁵Cl", "count": 1, "role": "the defect's own", "place_Å": "-0.41 -0.21 0.28", "from_the_nearest_atom_with_the_most_spin_Å": 2.26, "neighbours": "1 O at 1.67 Å and 2 Al at 2.55 to 2.57 Å", "spin_on_each_atom": {"HSE06": 0.177, "DD-PBE0": 0.165, "r²SCAN": 0.184, "PBEsol": 0.19}, "spin_in_its_sphere_in_HSE06": {"s": 0.012, "p": 0.147, "d": 0.004}, "isotropic_a_MHz": {"HSE06": 88.3, "DD-PBE0": 91.1, "r²SCAN": 92.6, "PBEsol": 75.0}, "axial_b_MHz": {"HSE06": 38.9, "DD-PBE0": 36.5, "r²SCAN": 39.4, "PBEsol": 40.2}, "principal_values_in_HSE06_MHz": [166, 51.1, 47.5], "axis_of_b_in_HSE06": "0.74 0.42 0.52", "quadrupole_coupling_eQVzz/h_MHz": {"HSE06": -105, "DD-PBE0": -107, "r²SCAN": -99.9, "PBEsol": -97.4}, "η_in_HSE06": 0.31}, {"nucleus": "¹⁷O", "count": 1, "role": "the one with the most spin in HSE06", "place_Å": "-2.05 -1.64 -0.33", "neighbours": "3 Al at 1.88 to 1.92 Å", "spin_on_each_atom": {"HSE06": 0.665, "DD-PBE0": 0.706, "r²SCAN": 0.581, "PBEsol": 0.482}, "spin_in_its_sphere_in_HSE06": {"s": 0.014, "p": 0.568}, "isotropic_a_MHz": {"HSE06": -73.2, "DD-PBE0": -80.7, "r²SCAN": -100.0, "PBEsol": -42.3}, "core's_part_of_a_in_HSE06_MHz": 91.4, "axial_b_MHz": {"HSE06": -109, "DD-PBE0": -115, "r²SCAN": -96.0, "PBEsol": -77.6}, "principal_values_in_HSE06_MHz": [-291, 35.8, 35.3], "axis_of_b_in_HSE06": "0.53 0.85 0.04", "quadrupole_coupling_eQVzz/h_MHz": {"HSE06": -10.9, "DD-PBE0": -11.8, "r²SCAN": -9.07, "PBEsol": -6.84}, "η_in_HSE06": 0.27}, {"nucleus": "¹⁷O", "count": 1, "place_Å": "-1.99 -3.97 -0.30", "from_the_nearest_atom_with_the_most_spin_Å": 2.33, "neighbours": "4 Al at 1.87 to 2.00 Å", "spin_on_each_atom": {"HSE06": 0.064, "DD-PBE0": 0.061, "r²SCAN": 0.067, "PBEsol": 0.068}, "spin_in_its_sphere_in_HSE06": {"s": 0.002, "p": 0.057}, "isotropic_a_MHz": {"HSE06": -15.0, "DD-PBE0": -16.7, "r²SCAN": -16.4, "PBEsol": -9.76}, "core's_part_of_a_in_HSE06_MHz": 9.39, "axial_b_MHz": {"HSE06": -11.7, "DD-PBE0": -11.3, "r²SCAN": -12.0, "PBEsol": -11.4}, "principal_values_in_HSE06_MHz": [-38.5, -3.35, -3.29], "axis_of_b_in_HSE06": "-0.08 0.98 -0.16", "quadrupole_coupling_eQVzz/h_MHz": {"HSE06": 2.32, "DD-PBE0": 2.31, "r²SCAN": 2.19, "PBEsol": 2.14}, "η_in_HSE06": 0.52}, {"nucleus": "²⁷Al", "count": 1, "place_Å": "-1.26 -2.73 -1.70", "from_the_nearest_atom_with_the_most_spin_Å": 1.92, "neighbours": "6 O at 1.81 to 2.01 Å", "spin_on_each_atom": {"HSE06": -0.005, "DD-PBE0": -0.006, "r²SCAN": -0.005, "PBEsol": -0.003}, "spin_in_its_sphere_in_HSE06": {"s": -0.002, "p": -0.003, "d": -0.001}, "isotropic_a_MHz": {"HSE06": -17.3, "DD-PBE0": -18.1, "r²SCAN": -15.5, "PBEsol": -12.9}, "axial_b_MHz": {"HSE06": 0.93, "DD-PBE0": 0.99, "r²SCAN": 0.7, "PBEsol": 0.59}, "principal_values_in_HSE06_MHz": [-18.4, -18.1, -15.4], "axis_of_b_in_HSE06": "-0.39 0.66 0.64", "quadrupole_coupling_eQVzz/h_MHz": {"HSE06": -4.9, "DD-PBE0": -4.81, "r²SCAN": -4.97, "PBEsol": -5.31}, "η_in_HSE06": 0.82}, {"nucleus": "²⁷Al", "count": 1, "place_Å": "-3.69 -1.25 -1.17", "from_the_nearest_atom_with_the_most_spin_Å": 1.88, "neighbours": "6 O at 1.82 to 2.01 Å", "spin_on_each_atom": {"HSE06": -0.002, "DD-PBE0": -0.002, "r²SCAN": -0.002, "PBEsol": 0.0}, "spin_in_its_sphere_in_HSE06": {"s": -0.002, "p": -0.002, "d": 0.001}, "isotropic_a_MHz": {"HSE06": -15.3, "DD-PBE0": -16.0, "r²SCAN": -14.4, "PBEsol": -10.7}, "axial_b_MHz": {"HSE06": 1.62, "DD-PBE0": 1.69, "r²SCAN": 1.32, "PBEsol": 1.21}, "principal_values_in_HSE06_MHz": [-16.9, -16.8, -12.0], "axis_of_b_in_HSE06": "0.86 -0.26 0.43", "quadrupole_coupling_eQVzz/h_MHz": {"HSE06": -2.71, "DD-PBE0": -2.8, "r²SCAN": -2.43, "PBEsol": -2.33}, "η_in_HSE06": 0.82}, {"nucleus": "²⁷Al", "count": 1, "place_Å": "-1.27 -2.80 0.98", "from_the_nearest_atom_with_the_most_spin_Å": 1.92, "neighbours": "6 O at 1.80 to 1.98 Å", "spin_on_each_atom": {"HSE06": -0.004, "DD-PBE0": -0.004, "r²SCAN": -0.004, "PBEsol": -0.002}, "spin_in_its_sphere_in_HSE06": {"s": -0.002, "p": -0.003}, "isotropic_a_MHz": {"HSE06": -14.2, "DD-PBE0": -15.3, "r²SCAN": -12.1, "PBEsol": -9.49}, "axial_b_MHz": {"HSE06": 0.81, "DD-PBE0": 0.87, "r²SCAN": 0.62, "PBEsol": 0.57}, "principal_values_in_HSE06_MHz": [-15.3, -14.6, -12.5], "axis_of_b_in_HSE06": "0.47 -0.47 0.74", "quadrupole_coupling_eQVzz/h_MHz": {"HSE06": 5.6, "DD-PBE0": 5.57, "r²SCAN": 5.5, "PBEsol": 5.63}, "η_in_HSE06": 0.92}, {"nucleus": "¹⁷O", "count": 1, "place_Å": "-0.41 1.48 2.12", "from_the_nearest_atom_with_the_most_spin_Å": 4.3, "neighbours": "3 Al at 1.78 to 1.87 Å", "spin_on_each_atom": {"HSE06": 0.024, "DD-PBE0": 0.017, "r²SCAN": 0.051, "PBEsol": 0.075}, "spin_in_its_sphere_in_HSE06": {"s": 0.001, "p": 0.022}, "isotropic_a_MHz": {"HSE06": -6.27, "DD-PBE0": -5.66, "r²SCAN": -10.2, "PBEsol": -7.32}, "core's_part_of_a_in_HSE06_MHz": 3.48, "axial_b_MHz": {"HSE06": -4.39, "DD-PBE0": -3.13, "r²SCAN": -8.75, "PBEsol": -12.0}, "principal_values_in_HSE06_MHz": [-15.1, -1.95, -1.8], "axis_of_b_in_HSE06": "0.00 0.52 0.86", "quadrupole_coupling_eQVzz/h_MHz": {"HSE06": 3.8, "DD-PBE0": 3.94, "r²SCAN": 3.14, "PBEsol": 2.68}, "η_in_HSE06": 0.48}, {"nucleus": "²⁷Al", "count": 1, "place_Å": "1.12 1.61 1.23", "from_the_nearest_atom_with_the_most_spin_Å": 4.8, "neighbours": "5 O at 1.77 to 2.05 Å and 1 Cl at 2.57 Å", "spin_on_each_atom": {"HSE06": 0.008, "DD-PBE0": 0.008, "r²SCAN": 0.007, "PBEsol": 0.008}, "spin_in_its_sphere_in_HSE06": {"s": -0.001, "d": 0.001}, "isotropic_a_MHz": {"HSE06": -5.15, "DD-PBE0": -4.74, "r²SCAN": -5.5, "PBEsol": -3.75}, "axial_b_MHz": {"HSE06": 0.71, "DD-PBE0": 0.73, "r²SCAN": 0.64, "PBEsol": 0.67}, "principal_values_in_HSE06_MHz": [-5.93, -5.79, -3.74], "axis_of_b_in_HSE06": "0.40 0.75 0.53", "quadrupole_coupling_eQVzz/h_MHz": {"HSE06": 6.33, "DD-PBE0": 6.45, "r²SCAN": 5.9, "PBEsol": 5.81}, "η_in_HSE06": 0.53}], "agreement_between_methods": {"about": "Each is against HSE06. The overlap is 1 − Σ|s − s′|/Σ(|s| + |s′|) over all atoms, and is 1 where their spins are the same. The counts and the mean are over the shells above that have a principal value of 5 MHz or more in HSE06, and the mean is of the changes' sizes, in the principal value whose axis lies nearest to that of HSE06's largest.", "DD-PBE0": {"overlap_of_the_atoms'_spins": 0.96, "shells_with_the_same_sign_of_a": "8 of 8", "same_strongest_shell": true, "mean_change_in_the_largest_principal_value_percent": 7}, "r²SCAN": {"overlap_of_the_atoms'_spins": 0.92, "shells_with_the_same_sign_of_a": "8 of 8", "same_strongest_shell": true, "mean_change_in_the_largest_principal_value_percent": 16}, "PBEsol": {"overlap_of_the_atoms'_spins": 0.82, "shells_with_the_same_sign_of_a": "8 of 8", "same_strongest_shell": true, "mean_change_in_the_largest_principal_value_percent": 34}}, "host_crystal": {"space_group": "R-3c", "primitive_cell_Å": ["-4.7596 0.0000 0.0000", "2.3798 -4.1219 0.0000", "-2.3798 1.3740 4.3321"], "supercell_matrix": [[-2, -3, -1], [0, 2, -1], [3, 0, -1]], "nearest_image_Å": 12.7}, "run_times": ["a rough start in PBEsol or PBEsol+U, an HSE06 relaxation, and the couplings in HSE06 and then in the three other methods, in VASP (189 atoms): 5,553 s on 16 vCPUs (AMD EPYC).", "a rough start in PBEsol or PBEsol+U and an HSE06 relaxation of the other state, in VASP (189 atoms): 911 s on 16 vCPUs (AMD EPYC)."]}